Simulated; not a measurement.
{"formula": "Ca2Sb2S5", "space_group": "P2_1/c", "property": "point defect", "of": {"defect": "S vacancy", "site": ["S", "4e", 0.4998, 0.0111, 0.6534]}, "method": {"name": "r²SCAN+rVV10 supercell at one k-point, searched from several starting structures in PBEsol, corrected for its size, and set against HSE06's band edges", "program": "VASP 6.6.1, with our DFT code for the band edges and the permittivity, and pydefect 0.10.1 for the correction", "known_error": "Seven anion vacancies' levels were 0.6 eV from measured ones on average; formation energies were 0.5 eV off for Schottky and Frenkel pairs, nearly all in halides, and a like calculation of neutral oxygen vacancies was 0.8 eV off."}, "notes": ["Charges from +2 to 0 were calculated, in a supercell of 72 atoms whose images lie 11.4 Å apart. There, at one mean-value k-point, away from Γ, VASP relaxed nine defect structures with PBEsol, and then, with r²SCAN+rVV10, the best at each charge that the defect held. A relaxation stops, often at its first step in the second functional, once it is predicted to gain under 4 meV more in the first or 8 meV in the second, and that gain is counted. One that runs out of steps may have up to 50 meV left. The size correction (after Kumagai and Oba) uses a static permittivity of 12.1 to 19.0 by axis. Of three sites it is on the one that is lowest at a charge of +2, by 1.23 and 1.41 eV in PBEsol. Its other charges were started only there, and on another site its levels may differ. Of the five sites that S has, only three were calculated.", "The remaining notes are on the crystal's structure and ground state.", "The gap in r²SCAN+rVV10 is typically 20 to 30% too narrow, by our tests."], "caution": "Some of these results are doubtful; see the notes after them.", "structure": {"cell": {"a": 15.04, "b": 5.689, "c": 11.33, "beta": 111.17}, "sites": [["Ca", "4e", 0.1059, 0.2211, 0.3068], ["Ca", "4e", 0.3342, 0.231, 0.1672], ["Sb", "4e", 0.124, 0.7421, 0.5721], ["Sb", "4e", 0.3846, 0.6596, 0.9467], ["S", "4e", 0.0976, 0.7225, 0.2754], ["S", "4e", 0.1209, 0.191, 0.0633], ["S", "4e", 0.2983, 0.7309, 0.1581], ["S", "4e", 0.3044, 0.2206, 0.4033], ["S", "4e", 0.4998, 0.0111, 0.6534]], "relaxed_in": "r²SCAN+rVV10", "starting_structure": "a measured one from the Crystallography Open Database"}, "values": {"host_band_gap_eV": 2.14, "stable_charges": [2, 0], "further_charges_may_be_stable": true, "transition_levels": [{"charges": "+2/0", "above_valence_band_eV": 0.76, "below_conduction_band_eV": 1.39}], "formation_energy_with_fermi_level_at_valence_band_top_eV": {"+2": -0.41, "+1": 0.65, "0": 1.1}, "formation_energy_with_fermi_level_in_mid_gap_eV": 1.1, "growth_for_these_energies": {"favours_the_defect": "most", "chemical_potentials_from_elements_at_0_K_eV": {"S": -0.53}, "in_equilibrium_with": ["elemental Sb", "solid Sb₂S₃ from the Materials Project"]}, "opposite_growth": {"chemical_potentials_from_elements_at_0_K_eV": {"S": 0.0}, "in_equilibrium_with": ["elemental S"], "adds_to_formation_energy_eV": 0.53}, "capture_of_a_carrier": {"charge_before": 2, "captures": "electron", "zero_phonon_line_eV": 1.08, "relaxation_energy_eV": 0.78, "mean_phonon_energy_meV": 17, "huang_rhys_factor": 45.9, "classical_barrier_to_nonradiative_capture_eV": 0.03, "emission_peak_if_radiative_eV": null, "emission_width_at_300_K_eV": null}}, "ground_state": {"method": "r²SCAN+rVV10", "program": "our DFT code", "energy_above_hull_meV_per_atom": 1, "magnetic_order": "none"}, "notes_on_the_results": {"notes": ["Aligned by the mean electrostatic potential, HSE06's valence-band top lies 0.21 eV below r²SCAN+rVV10's, and its conduction-band bottom 0.21 eV above r²SCAN+rVV10's, whose gap is 1.72 eV with the supercell's settings. These values leave out spin–orbit coupling, which narrows the ground state's gap by 0.05 eV. Unless it is said below, a deep level stays put while those edges move, so its depth changes by that edge's shift.", "The level (+2/0) takes more than one electron at once (negative U), and there the charge +1 lies 0.30 eV higher.", "At a charge of +2, its 2 nearest Sb (at first 2.54 Å away) move about 0.45 Å outwards, and its 2 nearest Ca (at first 2.94 Å away) move about 0.2 Å outwards. At a charge of 0, its 2 nearest Sb (at first 2.54 Å away) move about 0.35 Å inwards, and its 2 nearest Ca (at first 2.94 Å away) move about 0.2 Å outwards.", "At a charge of +2 the defect can capture an electron from the conduction-band bottom, which frees 1.08 eV. The atoms then move, by 8.0 amu^½ Å in mass-weighted distance, and give 0.78 eV to phonons, so the emission peaks at 0.30 eV. Of that relaxation, 0.10 eV is the correction for the cell's size, mostly for the ions' polarisation beyond it. The motion and its forces are only those within the cell. By the forces that set off that motion, the phonons' mean energy is 17 meV, and so the Huang–Rhys factor is 46. That makes the band 0.27 eV wide at half its height in the cold, and 0.48 eV at 300 K. The two states' parabolas cross 0.03 eV up, which is the classical barrier to capture without light. Any error in HSE06's gap passes into these energies. This capture is at the level (+2/+1), 1.06 eV above the valence-band top and 1.08 eV below the conduction-band bottom. That isn't among the levels above, since the state at a charge of +1 misses being stable by 0.30 eV where it comes nearest. In that state, with one unpaired electron and 63% of the atoms' spin on one Sb, its 2 nearest Sb (at first 2.54 Å away) move by up to 0.4 Å outwards and 0.1 Å inwards, and its 2 nearest Ca (at first 2.94 Å away) move about 0.2 Å outwards. Stiff modes rule the phonons' mean energy, so the Huang–Rhys factor is a lower bound. By these energies so much of what the capture frees goes to phonons that it would hardly give light, so its peak and width are only for information. In our tests in GaN, this method's emission peaks were 0.15 to 0.9 eV too low.", "No run was made at a negative charge, since the search stops where PBEsol shows no level of the defect's own for more electrons, so such a state isn't ruled out.", "With the Fermi level at the conduction-band bottom, Sb on S's site and a distant vacancy of Sb together cost 1.2 eV less, so there this vacancy may turn into such a pair. A separate search, for the crystal's doping limits, found this defect lower, with a formation energy at the valence-band top of 5.19 eV at a charge of −2, though perhaps on another site. So a stable charge or a level may be missing or wrong here.", "With the Fermi level less than 0.21 eV above the valence-band top its energy is below zero, so it would form until it had pushed the Fermi level back."]}, "run_times": {"this_property": ["Our DFT code, r²SCAN single point (36 atoms, 12 k-points): 28 s on 4 vCPUs (AMD EPYC).", "Our DFT code, r²SCAN single point (36 atoms, 48 k-points): 23 s on 16 vCPUs (AMD EPYC).", "Our DFT code, r²SCAN single point with band energies, 6 runs (36 atoms, 12 k-points): from 13 s (bands at 10 k-points) to 52 s (bands at 60 k-points) on 16 vCPUs (AMD EPYC), summing to 2.6 min.", "Our DFT code, HSE06 single point with band energies (36 atoms, 12 k-points, bands at 2 k-points): 3.6 min on 32 vCPUs (Intel Xeon).", "Our DFT code, r²SCAN single point with band energies (36 atoms, 30 k-points, bands at 4 k-points): 25 s on 16 vCPUs (Intel Xeon).", "Our DFT code, r²SCAN DFPT Γ-point phonons, permittivity and Born charges with their ground state (36 atoms, 18 k-points): 92 min on 16 vCPUs (Intel Xeon).", "pydefect, finite-size charge corrections, 10 runs: 2 to 3 s each on 4 vCPUs, summing to 21 s.", "Its runs, timed or not, include those on the perfect crystal, and any on an element, but not those behind its hull of competing phases."]}}